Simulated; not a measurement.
{"material": "amorphous Al₆₁Zr₃₉ oxide", "nominal_atomic_percent": {"Al": 22.63, "O": 62.89, "Zr": 14.47}, "how_its_cells_were_made": "The learned potential PET-MAD-S 1.6 cooled 6 melts of about 97 atoms (starting temperature 3300 to 3900 K) at 72 to 86 K/ps, with its pressure corrected to DFT's, to 45% of their starting temperature, and then to 300 K in a few ps. VASP, in r²SCAN+rVV10 without spin, then relaxed each glass's atoms and volume at 0 K. Springs kept the hot anions from pairing. So fast a quench leaves more disorder than a real glass has, and the composition may really crystallise or unmix.", "cell": "Number 6 of 6. One cell's values scatter about the glass's.", "atoms_in_the_cell": {"Al": 22, "O": 61, "Zr": 14}, "structure": {"method": "A learned potential's quench, last relaxed in r²SCAN+rVV10 by our DFT code.", "cubic_cell_side_angstrom": 10.319, "positions_angstrom": {"Al": [[9.6, 5.59, 8.8], [1.69, 5.47, 6.51], [2.72, 6.77, 0.71], [7.13, 7.45, 8.26], [4.25, 2.51, 7.33], [6.8, 0.6, 3.68], [7.74, 6.0, 3.57], [1.29, 3.61, 4.41], [3.75, 1.43, 4.91], [3.2, 5.83, 3.26], [9.01, 6.76, 6.39], [1.87, 3.99, 9.15], [5.08, 3.19, 0.76], [1.6, 0.22, 3.76], [10.19, 7.44, 0.88], [9.13, 9.16, 8.89], [1.46, 2.05, 6.77], [4.17, 8.79, 4.06], [1.54, 9.64, 9.82], [4.31, 8.93, 8.66], [6.55, 9.29, 6.43], [9.24, 3.06, 2.95]], "O": [[9.51, 5.95, 0.26], [7.28, 3.27, 5.72], [1.02, 8.99, 4.48], [5.34, 10.11, 7.58], [4.7, 2.74, 5.65], [3.63, 7.15, 4.38], [9.91, 8.14, 2.45], [2.21, 1.99, 4.11], [0.41, 0.8, 6.06], [9.13, 2.22, 1.32], [5.7, 4.42, 9.96], [0.92, 5.22, 8.2], [5.81, 5.14, 7.27], [5.83, 2.34, 8.12], [7.36, 9.93, 2.37], [3.05, 1.32, 6.76], [6.31, 5.57, 4.51], [2.93, 8.7, 7.53], [0.45, 9.55, 8.36], [0.1, 0.79, 2.99], [7.12, 6.7, 2.07], [1.44, 7.98, 0.19], [6.79, 6.69, 9.84], [5.63, 9.42, 10.14], [9.15, 8.69, 0.23], [3.24, 10.1, 9.77], [4.22, 6.44, 1.81], [9.86, 3.12, 4.73], [7.39, 0.13, 5.34], [8.49, 4.04, 9.43], [5.34, 7.55, 7.85], [0.55, 7.16, 6.26], [2.49, 0.21, 2.17], [0.95, 2.45, 8.35], [4.02, 7.48, 9.91], [9.01, 6.6, 4.59], [5.47, 8.61, 5.2], [2.77, 5.3, 10.06], [3.15, 10.04, 4.74], [7.57, 9.3, 8.04], [1.78, 6.5, 2.28], [0.72, 3.61, 2.72], [0.92, 3.37, 0.18], [8.49, 1.99, 7.69], [6.15, 3.79, 2.01], [0.65, 0.64, 0.29], [8.77, 5.19, 7.18], [9.04, 7.33, 8.27], [7.83, 2.04, 3.64], [1.69, 3.67, 6.16], [1.62, 5.44, 4.58], [5.15, 1.27, 3.62], [8.45, 4.65, 2.68], [3.99, 4.33, 3.68], [3.52, 2.43, 1.15], [7.32, 7.48, 6.41], [5.76, 1.58, 0.39], [3.48, 3.66, 8.4], [8.48, 0.52, 9.8], [4.72, 9.05, 2.4], [3.38, 5.97, 6.9]], "Zr": [[4.4, 5.64, 8.79], [1.51, 2.13, 1.66], [4.25, 0.36, 1.18], [9.13, 10.29, 1.59], [0.56, 7.16, 3.91], [8.75, 1.76, 5.64], [7.26, 3.81, 7.6], [9.69, 2.23, 9.59], [5.64, 7.7, 1.09], [6.55, 0.67, 9.02], [5.12, 6.62, 5.89], [7.53, 5.02, 0.78], [1.42, 9.18, 6.54], [5.79, 3.56, 4.07]]}}, "density": {"method": "The volume that VASP's r²SCAN+rVV10 gave after the learned potential's quench.", "known_error": "It was 4% from the measured density (root mean square) in 45 oxide glasses and dense films.", "g_per_cm3": 4.3}, "thermal_conductivity": {"method": "Calculated by the harmonic theory of Allen and Feldman, in r²SCAN+rVV10 without spin, by our plane-wave PAW DFT code. That relaxed the cell's atoms again at its volume, to 0.003 eV/Å, and found its force constants by perturbation theory, at 500 eV and Γ. They were interpolated to 4×4×4 wavevectors, with the long-ranged forces of the Born charges. A mode's diffusivity sums its couplings to the others by the heat flux, and we gave that sum's delta function a Gaussian's standard deviation of 1.4 meV, which is four spacings of the lower half of the modes. The modes have Bose–Einstein statistics, and the structure is frozen at every temperature. Anharmonicity, the long free paths of sound waves, any electrons' heat and a film's interfaces are left out.", "known_error": "It usually reads low, and it failed its check on films. For about 55 bulk oxide glasses at room temperature, it gave a median 0.8 of the measured value, and 0.65 to 1.1 for eight in ten. About a quarter of those were measured as diffusivities, which we multiplied by our own heat capacities. For 19 oxide and nitride films the median was 0.8 too, but that range was 0.5 to 1.6, and it predicted the changes between one laboratory's films no better than assuming none. In–Zn and In–Ga–Zn oxides read 0.45 to 0.75, and no oxide of Hf or Zr could be checked. Other temperatures are nearly unchecked, and the cold values can be much lower still, as Si₃N₄'s was at 100 K.", "at_300_k_w_per_m_k": 1.17, "along_x_y_and_z_at_300_k_w_per_m_k": [1.2, 1.04, 1.26], "by_temperature_w_per_m_k": {"100 K": 0.475, "150 K": 0.725, "200 K": 0.918, "250 K": 1.06, "300 K": 1.17, "400 K": 1.3, "500 K": 1.38, "600 K": 1.42}}, "dielectric_response": {"method": "Perturbation theory in r²SCAN+rVV10 by our DFT code, on a shifted 2×2×2 mesh, with the ions' part from the harmonic modes at Γ. One soft mode can dominate that part in a cell.", "known_error": "These weren't themselves checked against measurements. In 356 oxide cells both constants were a median 2% above those of a method in VASP, whose static constant erred by about 25% against measured oxides. That one was 1.6 to 1.8 times too high for five of nine films with much La or Zr, and only 0.4 to 0.6 of the four highest measured constants, those of Nb₂O₅, SrTa₂O₆, LaLuO₃ and a bismuth borate.", "electronic_dielectric_constant": 3.65, "static_dielectric_constant": 13.1, "mean_born_charges_e": {"Al": 2.95, "O": -2.15, "Zr": 4.74}}, "run_times": ["r²SCAN+rVV10 relaxation, perturbation theory with a field and Allen–Feldman sums in our DFT code (97 atoms): 350 s on 16 vCPUs (AMD EPYC)."]}